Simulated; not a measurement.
{"material": "amorphous B₇₈Si₁₃H₉ at 1.985 g/cm³", "nominal_atomic_percent": {"B": 78.0, "H": 9.0, "Si": 13.0}, "how_its_cells_were_made": "Learned potentials (NEPs) cooled 6 melts of about 107 atoms (starting temperature 2000 to 2300 K) at 4.5 to 20 K/ps, at the stated density. Of several coolings of each, the amorphous one of lowest energy was annealed by the learned potential PET-MAD. The amorphous ones were 6 from NEP89. VASP, in r²SCAN+rVV10 without spin, then relaxed each glass's atoms at 0 K. Springs hindered gas molecules from forming while it was hot. The density is an input. So fast a quench leaves far more dangling bonds than a real film has, and the composition may really crystallise or unmix.", "cells": 6, "density": {"method": "It's an input.", "g_per_cm3": 1.98}, "pressure": {"method": "The static pressure at that density, in r²SCAN+rVV10 by our DFT code.", "known_error": "It was within 1.5 GPa of VASP's in 19 films. It depends on the quench, and isn't a prediction of a deposited film's stress.", "gpa": -5.3}, "thermal_conductivity": {"method": "Calculated by the harmonic theory of Allen and Feldman, in r²SCAN+rVV10 without spin, by our plane-wave PAW DFT code. That relaxed each cell's atoms again at its volume, to 0.003 eV/Å, and found its force constants by perturbation theory, at 500 eV and the k-point (¼, ¼, ¼). They were interpolated to 4×4×4 wavevectors, with the long-ranged forces of the Born charges. Those forces are left out in cells 1, 2, 3 and 6, and the levels there are smeared by 0.05 eV. A mode's diffusivity sums its couplings to the others by the heat flux, and we gave that sum's delta function a Gaussian's standard deviation of 1.8 to 1.9 meV, which is four spacings of the lower half of the modes. The modes have Bose–Einstein statistics, and the structure is frozen at every temperature. Anharmonicity, the long free paths of sound waves, any electrons' heat and a film's interfaces are left out.", "known_error": "It failed its check, and can read far too low. For 17 films of silicon nitride, silicon and carbon at room temperature, it gave a median 0.7 of the measured value, and 0.4 to 1.0 for eight in ten. It told them apart no better than one constant does. Hydrogenated silicon came out at a third of the measured value, and a bulk diamond-like carbon at under a tenth. Three carbon films read 0.8 to 1.5 at room temperature, and 0.4 to 0.9 at 100 K.", "numerical_tests": "In tests on ten networks' cells, more k-points moved the value at 300 K by 1% or less, and the Born charges' forces by up to 3%. Twice the atoms raised silicon's by 11%. VASP's force constants, with our own sum, agreed within about 1% in one cell.", "cautions": ["Some of these results are doubtful; see the notes after them."], "at_300_k_w_per_m_k": 0.838, "its_standard_error_over_the_cells": 0.01, "by_cell_at_300_k_w_per_m_k": {"1": 0.863, "2": 0.818, "3": 0.845, "4": 0.798, "5": 0.814, "6": 0.893}, "thermal_diffusivity_at_300_k_mm2_per_s": 0.391, "by_temperature_w_per_m_k": {"100 K": 0.34, "150 K": 0.524, "200 K": 0.662, "250 K": 0.764, "300 K": 0.838, "400 K": 0.934, "500 K": 0.989, "600 K": 1.02}, "notes_on_the_results": {"cautions": ["In every cell, halving or doubling the Gaussian changes the value at 100 K by 17 to 22%.", "Cell 1: Its response to a field was very uneven, or off by over 10% by the program's estimate, so it was run again without the field."]}}, "minimum_thermal_conductivity": {"method": "Cahill and Pohl's formula, for comparison, with the speeds of sound from Voigt's averages of VASP's r²SCAN+rVV10 elastic constants. For those a learned potential proposed how the ions follow a strain.", "known_error": "For 17 films, the value at 300 K was a median 0.75 of the measured one, and 0.55 to 1.5 for eight in ten. It told them apart no better than one constant does.", "longitudinal_and_transverse_speeds_km_per_s": [9.76, 6.18], "at_300_k_w_per_m_k": 1.7, "at_high_temperature_w_per_m_k": 2.6}, "thermodynamics": {"method": "Our harmonic sums over the same r²SCAN+rVV10 modes of our DFT code, at constant volume.", "known_error": "They weren't checked against measurements. They leave out anharmonicity, expansion, the glass transition and the configurational entropy.", "heat_capacity_j_per_g_k": {"100 K": 0.214, "150 K": 0.44, "200 K": 0.677, "250 K": 0.895, "300 K": 1.08, "400 K": 1.36, "500 K": 1.54, "600 K": 1.66}, "vibrational_entropy_at_300_k_j_per_k_and_mole_of_atoms": 8.96, "zero_point_energy_mev_per_atom": 121.0}, "vibrations": {"method": "Our sums over the same harmonic r²SCAN+rVV10 modes and Allen–Feldman diffusivities of our DFT code, with the cells pooled. A participation ratio is 1 where all atoms share a mode's energy equally.", "known_error": "They weren't checked against measurements. In four cells of various glasses, VASP's wavenumbers agreed within about 5 cm⁻¹ (root mean square). So small a cell describes the lowest band poorly, and overstates a localised mode's participation ratio.", "columns": ["per cent of the modes", "their mean diffusivity in mm²/s", "per cent of the conductivity at 300 K", "their mean participation ratio at Γ", "per cent of the infrared intensity at Γ, by the Born charges of cells 4 and 5"], "by_wavenumber_per_cm": {"0 to 200": [6.0, 1.148, 32.2, 0.21, 4.6], "200 to 400": [19.7, 0.517, 41.6, 0.33, 15.2], "400 to 600": [23.1, 0.239, 17.2, 0.39, 17.2], "600 to 800": [23.9, 0.143, 7.3, 0.34, 18.4], "800 to 1000": [19.4, 0.067, 1.7, 0.18, 16.3], "1000 to 1200": [4.7, 0.016, 0.1, 0.05, 7.2], "1200 to 1400": [0.3, 0.002, 0.0, 0.02, 0.0], "1600 to 1800": [0.1, 0.039, 0.0, 0.01, 12.4], "1800 to 2000": [0.2, 0.0, 0.0, 0.01, 0.0], "2000 to 2200": [0.1, 0.0, 0.0, 0.01, 0.2], "2200 to 2400": [0.1, 0.0, 0.0, 0.01, 0.0], "2400 to 2600": [1.7, 0.001, 0.0, 0.01, 5.3], "2600 to 2800": [0.9, 0.001, 0.0, 0.01, 3.2]}}, "run_times": ["r²SCAN+rVV10 relaxation, perturbation theory with a field and Allen–Feldman sums in our DFT code, 3 runs (106 to 108 atoms): 432 to 572 s each on 16 vCPUs (AMD EPYC).", "r²SCAN+rVV10 relaxation, perturbation theory and Allen–Feldman sums in our DFT code, 4 runs (106 to 108 atoms): 357 to 448 s each on 16 vCPUs (AMD EPYC)."]}